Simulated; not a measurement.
{"formula": "FeCoP6", "space_group": "C2/m", "property": "magnetic ground state among collinear orders", "method": {"name": "r²SCAN", "program": "dft", "known_error": "On metals of V to Ni other than oxides and halides in our tests, it told rightly whether a magnet has a net moment or is an antiferromagnet in 82 of 96, made strong magnets' net moments 14% too large on average, and gave moments to 13 of 22 that have no magnetic order. Its competing phases and elements may have used any of our builds. Put on one zero, their energies agreed within 0.13 meV per atom in nine of ten, but about one magnetic run in fifty ended in another state."}, "notes": ["The moments are spins alone, and a site's is that within a sphere whose radius is about 0.4 of its atom's shortest bond.", "r²SCAN puts the magnetic metals Cr, Fe and Co too low in energy beside many of their compounds, so one that has been made can seem unstable, most of all where that element is among its competing phases.", "Plain r²SCAN's moments in the antiferromagnetic metals that we tested were about right where the measured ones are large, but 1 to 2 μB too high where those are about 2 μB or less. Plain r²SCAN also gives moments, small or large, to many metals that have no magnetic order."], "caution": "Some of these results are doubtful; see the notes after them.", "structure": {"cell": {"a": 10.89, "b": 7.73, "c": 7.731, "beta": 134.72}, "sites": [["Fe", "4e", 0.25, 0.25, 0], ["Co", "4f", 0.25, 0.25, 0.5], ["P", "4i", 0.1465, 0, 0.7924], ["P", "4i", 0.1526, 0, 0.5079], ["P", "8j", -0.0009, 0.3547, 0.649], ["P", "8j", 0.1451, 0.1497, 0.1462]], "relaxed_in": "r²SCAN", "starting_structure": "a calculated one from the Alexandria database"}, "values": {"magnetic_order": "antiferromagnetic", "kind_of_order_is_decided_in_this_method": false, "net_moment_μB_per_formula_unit": 0.0, "site_moments_μB": {"Fe": [0.9, -0.9], "Co": [0.04, -0.04]}, "list_of_orders": [{"order": "the ground state's order (spins opposed in all of the Fe–Fe pairs at 3.87 Å, none at 5.45 Å and none at 5.49 Å)", "energy_meV_per_magnetic_atom": -2.6}, {"order": "parallel spins", "energy_meV_per_magnetic_atom": 0}, {"order": "spins opposed in none of the Fe–Fe pairs at 3.87 Å, all at 5.45 Å and none at 5.49 Å", "energy_meV_per_magnetic_atom": 8.7}, {"order": "spins opposed in all of the Fe–Fe pairs at 3.87 Å, all at 5.45 Å and all at 5.49 Å", "energy_meV_per_magnetic_atom": 10.3}]}, "ground_state": {"method": "r²SCAN", "program": "dft", "energy_above_hull_meV_per_atom": 47}, "notes_on_the_results": {"notes": ["By their coarse meshes of k-points, the list's energies can be several meV off.", "The magnetic order is undecided, since the lowest states are too close to rank with confidence. One of them has a net moment of 0.8 μB per formula unit, and the values are for another. Spins are opposed in all of the Fe–Fe pairs at 3.87 Å and in none at 5.45 Å. The spins form alternating (010) layers, 3.9 Å apart.", "This is the lowest state found from 16 collinear starts. The list's distances and energies, per Fe, are from rougher runs with fewer k-points, on the structure relaxed from parallel spins. With the full k-points, and relaxed only where that promised a gain, this state lies 2.0 meV per Fe below parallel spins. Relaxing this order promised next to no gain, so its structure is the one to which the parallel start relaxed. The list leaves out further states, from +12.1 up.", "The ground state's bands, in r²SCAN, touch or overlap only slightly, and that functional can close a real gap."]}}